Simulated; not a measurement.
{"formula": "CsNa2BN2", "space_group": "I4/mmm", "property": "band gap", "method": {"name": "HSE06, without phonons or spin–orbit coupling, but for the values that name the coupling", "program": "dft", "known_error": "In our tests on 150 semiconductors to which it gave 1 to 4 eV, HSE06 missed the measured gap by 0.3 eV on average, and was up to about 1 eV too narrow in ionic ones."}, "notes": ["Coordinates of k are in the reciprocal axes of the conventional cell."], "values": {"band_gap_eV": 3.57, "gap_type": "indirect", "valence_top_at": "zone-boundary point k = (0, 0, 1)", "conduction_bottom_at": "Γ", "least_direct_gap_eV": 3.74, "least_direct_gap_at": "zone-boundary point k = (0, 0, 1)", "band_gap_with_spin_orbit_eV": 3.57}, "structure": {"cell": {"a": 4.502, "c": 9.83}, "sites": [["Cs", "2a", 0, 0, 0], ["Na", "4d", 0, 0.5, 0.25], ["B", "2b", 0, 0, 0.5], ["N", "4e", 0, 0, 0.3629]], "relaxed_in": "r²SCAN", "starting_structure": "a calculated one, made by putting other elements into a structure from the Materials Project or the Crystallography Open Database and relaxing it with the learned potential PET-OMat"}, "ground_state": {"method": "r²SCAN", "program": "dft", "energy_above_hull_meV_per_atom": 0, "band_gap_eV": 3.03, "magnetic_order": "none"}, "notes_on_the_results": {"notes": ["Spin–orbit coupling doesn't change the gap in r²SCAN on this structure, and so is taken not to change HSE06's."]}, "run_times": {"this_property": ["HSE06 single point with band energies (6 atoms, 75 k-points, bands at 4 k-points): 7 s on 16 vCPUs (Intel Xeon).", "r²SCAN+SOC single point with band energies (6 atoms, 5×5×5 k-mesh, with a search for the band edges over many further k-points): 3 s on 16 vCPUs (AMD EPYC).", "Together these used 2.7 vCPU-minutes.", "Of these, the runs added for a study of the band edges with spin–orbit coupling (methods run: r²SCAN+SOC) used 48 vCPU-seconds.", "A calculation may also rest on runs that weren't added for it."]}}